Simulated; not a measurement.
{"title": "B(CH₃)₃(g) → B(CH₃)₂* + CH₃*, at an adatom and the nearest rest atom (bare Si and bare Si) on Si(111)-2×2 with adatoms", "sort": "dissociative adsorption", "process": "epitaxy on Si from the vapour, or its doping, pretreatment or contamination", "equation": "B(CH₃)₃(g) → B(CH₃)₂* + CH₃*", "surface": "Si(111)-2×2 with adatoms: one adatom over a second-layer atom (the T4 site) and one rest atom in each 2×2 unit, as a model of the clean face's larger reconstruction. It is clean. The site is an adatom and the nearest rest atom (Si and Si), which are bare. In the equation, * marks a group on the surface.", "molecules": ["trimethylborane"], "series": [{"series": "dissociative adsorption, as the reaction changes (crystal: Si; face: (111)-2×2 with adatoms; cover of the other sites: none; at an adatom and the nearest rest atom (bare Si and bare Si))", "what_changes": "the reaction", "here": "B(CH₃)₃(g) → B(CH₃)₂* + CH₃*"}, {"series": "dissociative adsorption, as the crystal changes (reaction: B(CH₃)₃(g) → B(CH₃)₂* + CH₃*; face: (111)-2×2 with adatoms; cover of the other sites: none; site: an adatom and the nearest rest atom)", "what_changes": "the crystal", "here": "Si, at an adatom and the nearest rest atom (bare Si and bare Si)"}], "method": {"slab": "The slab has 8 atomic layers, and was built at the bulk's r²SCAN+rVV10 lattice constants. Its lowest two layers are held, as is the underside's ending of H. The top's reconstruction and cover were chosen, and weren't tested against others. For this record DFT relaxed all but the 36 held atoms of the slab's 111 (Si₉₉H₁₂), in a periodic cell of 13.31 by 13.31 Å at 60° (1.54 nm²) that is 30 Å high.", "dft": "Plane-wave PAW DFT in our DFT code, with a cutoff of 510 eV (around which the plane waves fade out), a 2×2 mesh of k-points shifted from Γ by 0.5 and 0.5 of a step, Gaussian smearing of 0.02 eV and a dipole correction. Each gas is one molecule in a box, at the same cutoff. Structures were converged on r²SCAN+rVV10's own forces, to 0.03 eV/Å unless a doubt says otherwise, by our optimiser, in which a learned potential only chooses the next point. Each energy is then a single point with a search for lower electronic states, magnetic ones included. The values in HSE06-D3(BJ), rev-vdW-DF2 and RPBE are such single points on r²SCAN+rVV10's structures, and not those methods' own minima or saddles. RPBE has no dispersion term, so can put a state that dispersion binds, as it does a large adsorbed molecule, far too high.", "search": "Paths were searched with the potential PET-MAD (PET-MAD-S 1.6, learned from r²SCAN without spin), with D3(BJ) added. From 4 choices of reacting atoms it relaxed 101 poses with the bonds half made, tried to climb from 13 of them to saddles, and drove the bonds from 10 other starts, and found 11 paths, repeats included. The choices were of these sorts: B(CH₃)₂ goes to the Si adatom and CH₃ to the Si rest atom; B(CH₃)₂ goes to the Si rest atom and CH₃ to the Si adatom. 4 of the lowest paths were then tried in DFT. The record gives one that runs downhill from the gas if there is one, and otherwise the lowest, preferring those without side reactions. Each saddle has a negative curvature in DFT, and was followed down on both sides. A lower path, or another reaction altogether, may exist. Any barrier between the gas and the path's start wasn't searched for in DFT.", "zero_point_terms": "They are harmonic, from the vibrations of 16 atoms at and around the reacting bonds, with all the others held. Each is for r²SCAN+rVV10's own states, and needn't suit a method whose value is between others. None is given for a value whose free molecule isn't wholly among those atoms.", "warnings": "The optimiser's points go through the program's interface for dynamics, which can warn of a trajectory's energy whenever the search jumps to an unrelated structure. A real change of electronic state at a given structure shows against its single point, and is then listed as a doubt."}, "known_errors": ["This sort of step missed our check against measurements. Against 3 measured activation energies of hydrides' and HCl's sticking on Si(001) and Ge(001), with zero-point terms added and the lowest of our mechanisms for each, r²SCAN+rVV10 was off by 0.33 eV on average (98% of their mean size), and too low in each. On the same structures the error was 0.26 eV (77%) in HSE06-D3(BJ), 0.21 eV (62%) in rev-vdW-DF2, 0.19 eV (57%) in RPBE. An apparent activation energy of sticking is only a rough measure of the saddle's energy from the gas.", "In 94 random steps of this kind, a second search with two to four times the tries found a path more than 0.1 eV lower, or one with no barrier, in 6, where barriers averaged 1.0 eV. Six slower ones hadn't ended, and neither search can find a mechanism that wasn't among its routes.", "On our structures, mostly of non-metals, VASP's single points repeated 133 of r²SCAN+rVV10's barriers to 0.008 eV on average (1% of their mean size), and 159 reaction energies to 0.012 eV (1%). A finer k-mesh moved such values by under 0.01 eV on average (under 1%), and by 0.17 eV at most.", "Energies are electronic ones, extrapolated to no smearing, with no zero-point, thermal or entropy terms and no spin–orbit coupling. They hold for this slab and coverage, and the slab's size wasn't varied for this case."], "reacting_bonds": {"site_and_mechanism": "B(CH₃)₂ goes to the Si rest atom and CH₃ to the Si adatom", "bonds_to_form": ["B112–Si3", "C113–Si110"], "bonds_to_break": ["B112–C113"]}, "outcome": "One saddle was found on the path.", "values": [{"quantity": "barrier", "definition": "The energy of the saddle less that of the adsorbed complex. The path itself starts 0.04 eV above the latter, and no barrier between those two was calculated.", "eV": {"r²SCAN+rVV10": 0.83, "HSE06-D3(BJ)": 0.8, "rev-vdW-DF2": 0.87, "RPBE": 0.87}, "agreement": "The slab's 3 methods with dispersion span 0.07 eV, or 8% of r²SCAN+rVV10's value.", "zero_point_term_to_add_eV": {"r²SCAN+rVV10": -0.04}}, {"quantity": "saddle's energy from the gas", "definition": "The energy of the saddle less that of the reactants apart. It's negative where the saddle lies below the gas's level.", "eV": {"r²SCAN+rVV10": 0.19, "HSE06-D3(BJ)": 0.07, "rev-vdW-DF2": 0.19, "RPBE": 1.05}, "agreement": "The slab's 3 methods with dispersion agree on the sign, and span 0.12 eV, or 63% of r²SCAN+rVV10's value. RPBE, without dispersion, has the same sign as r²SCAN+rVV10."}, {"quantity": "reverse barrier", "definition": "The energy of the saddle less that of the path's end.", "eV": {"r²SCAN+rVV10": 1.94, "HSE06-D3(BJ)": 2.0, "rev-vdW-DF2": 1.73, "RPBE": 1.98}, "agreement": "The slab's 3 methods with dispersion span 0.27 eV, or 14% of r²SCAN+rVV10's value.", "zero_point_term_to_add_eV": {"r²SCAN+rVV10": -0.06}}, {"quantity": "largest rise", "definition": "Each method's own largest rise from one state to a later one, between the reactants and the products, among the states that it calculated. In r²SCAN+rVV10 it's from the adsorbed complex to the saddle.", "eV": {"r²SCAN+rVV10": 0.83, "HSE06-D3(BJ)": 0.8, "rev-vdW-DF2": 0.87, "RPBE": 1.05}, "agreement": "The slab's 3 methods with dispersion span 0.07 eV, or 8% of r²SCAN+rVV10's value.", "zero_point_term_to_add_eV": {"r²SCAN+rVV10": -0.04}}, {"quantity": "adsorption energy", "definition": "The energy of the adsorbed complex less that of the reactants apart. It's negative where the gas binds. In that state Si3–B112 formed already, though none of the step's bonds has parted. Only places near the reacting sites were searched.", "eV": {"r²SCAN+rVV10": -0.64, "HSE06-D3(BJ)": -0.74, "rev-vdW-DF2": -0.67, "RPBE": 0.18}, "agreement": "The slab's 3 methods with dispersion agree on the sign, and span 0.10 eV, or 16% of r²SCAN+rVV10's value. RPBE, without dispersion, has the opposite sign to r²SCAN+rVV10."}, {"quantity": "reaction energy", "definition": "The energy of the path's end less that of the reactants apart. It's negative where the step releases energy. The product is the minimum in which this path ends, and may not be the lowest.", "eV": {"r²SCAN+rVV10": -1.74, "HSE06-D3(BJ)": -1.93, "rev-vdW-DF2": -1.54, "RPBE": -0.93}, "agreement": "The slab's 3 methods with dispersion agree on the sign, and span 0.39 eV, or 22% of r²SCAN+rVV10's value. RPBE, without dispersion, has the same sign as r²SCAN+rVV10."}, {"quantity": "reaction energy to the lowest product found", "definition": "The same equation's energy, to the lowest product of a separate search over sites and conformers, which a learned potential proposed and DFT relaxed. No path to that product was calculated. This case's series take this value. Its route or site, before it relaxed: B(CH₃)₂ goes to the Si adatom and CH₃ to the Si rest atom. In it Si3 is bonded to C113, Si15, Si14 and Si17; Si110 is bonded to B112, Si2, Si6, Si16 and Si4; B112 is bonded to C121, C117, Si110 and Si4; C113 is bonded to H116, H115, H114 and Si3. It's the lower of the two in r²SCAN+rVV10, but in RPBE the product of the plain reaction energy lies lower.", "eV": {"r²SCAN+rVV10": -1.79, "HSE06-D3(BJ)": -1.97, "rev-vdW-DF2": -1.64, "RPBE": -0.87}, "agreement": "The slab's 3 methods with dispersion agree on the sign, and span 0.33 eV, or 18% of r²SCAN+rVV10's value. RPBE, without dispersion, has the same sign as r²SCAN+rVV10."}], "rate_constants": {"about": "log₁₀ of rates in s⁻¹ over one saddle at one site, by harmonic transition-state theory. Each takes its method's energies, and r²SCAN+rVV10's quantum vibrations of the atoms that the zero-point terms cover, with those under 50 cm⁻¹ raised to that. The spread is that of the methods with dispersion. It isn't the whole error, since tunnelling, other paths, anharmonic motion and the other atoms' entropy are left out. None is given where a barrier is too low for the theory, or from a molecule that the method binds by under 3kT. They haven't been checked against measurements, and aren't rates of growth or etching.", "tables": [{"of": "From the adsorbed complex over the saddle. The molecule can desorb instead, so this doesn't rank gases by how readily they react.", "rates": [{"celsius": 400, "log10_per_second": {"r²SCAN+rVV10": 6.8, "HSE06-D3(BJ)": 7.0, "rev-vdW-DF2": 6.5, "RPBE": null}, "spread_in_decades": 0.5}, {"celsius": 600, "log10_per_second": {"r²SCAN+rVV10": 8.2, "HSE06-D3(BJ)": 8.3, "rev-vdW-DF2": 8.0, "RPBE": null}, "spread_in_decades": 0.3}, {"celsius": 800, "log10_per_second": {"r²SCAN+rVV10": 9.1, "HSE06-D3(BJ)": 9.2, "rev-vdW-DF2": 8.9, "RPBE": null}, "spread_in_decades": 0.3}, {"celsius": 1000, "log10_per_second": {"r²SCAN+rVV10": 9.7, "HSE06-D3(BJ)": 9.8, "rev-vdW-DF2": 9.6, "RPBE": null}, "spread_in_decades": 0.2}]}, {"of": "Backwards from the path's end over the saddle.", "rates": [{"celsius": 400, "log10_per_second": {"r²SCAN+rVV10": -1.4, "HSE06-D3(BJ)": -1.8, "rev-vdW-DF2": 0.2, "RPBE": -1.7}, "spread_in_decades": 2.0}, {"celsius": 600, "log10_per_second": {"r²SCAN+rVV10": 1.9, "HSE06-D3(BJ)": 1.6, "rev-vdW-DF2": 3.1, "RPBE": 1.7}, "spread_in_decades": 1.5}, {"celsius": 800, "log10_per_second": {"r²SCAN+rVV10": 4.0, "HSE06-D3(BJ)": 3.7, "rev-vdW-DF2": 5.0, "RPBE": 3.8}, "spread_in_decades": 1.3}, {"celsius": 1000, "log10_per_second": {"r²SCAN+rVV10": 5.4, "HSE06-D3(BJ)": 5.2, "rev-vdW-DF2": 6.2, "RPBE": 5.3}, "spread_in_decades": 1.0}]}]}, "notes": ["HSE06-D3(BJ)'s values are less sure, since the program warned of the saddle (dispersion reference change)."], "states": {"about": "All of these are r²SCAN+rVV10's, unless a key names another method. An atom's number is its place in the cell, and a bonded neighbour is any atom within about 1.3 times the sum of the covalent radii, which at a saddle can be a mere contact. Energies count from the surface before the step, with any arriving gas far away. An imaginary wavenumber is from DFT's curvature along a direction that the optimiser's model gave, so its size is a lower limit. Stiff vibrations are the harmonic ones above 1300 cm⁻¹, of the atoms around the reacting bonds alone. Bader's charges are left out where their basins were doubtful, and on a slab with covalent bonds between like atoms, where their signs can mislead. Löwdin's are on another scale, and are too positive by the electrons that their orbitals miss, as their mean shows. A slab's gap and edges are those of the whole thin slab at its k-points, surface states and underside included, so they aren't the material's own. Those points omit Γ, so they can overstate even the slab's gap, and serve only to compare states. Where a molecule has no bound empty level, its LUMO is a state of its box. The dipole is the whole cell's, and is positive where its positive end is on top.", "in_order": [{"state": "the surface before the step", "is": "a minimum", "bonded_neighbours_Å": {"Si3": "Si15 2.35, Si17 2.35, Si14 2.35", "Si110": "Si16 2.40, Si2 2.46, Si4 2.47, Si6 2.47"}, "loewdin_charges_e": {"Si3": -0.18, "Si110": 0.15, "mean of all atoms": 0.04}, "gap_eV": {"r²SCAN+rVV10": 0.8, "HSE06-D3(BJ)": 1.12}, "band_edges_from_the_vacuum_eV": {"r²SCAN+rVV10": {"highest_filled": -5.12, "lowest_empty": -4.32}, "HSE06-D3(BJ)": {"highest_filled": -5.25, "lowest_empty": -4.12}}, "dipole_e_Å": -0.23}, {"state": "the arriving gas", "is": "a molecule of BC₃H₉", "lengths_Å": {"B112–C113": 1.57}, "stiff_vibrations_per_cm": [1317, 1442, 1470, 2993, 3061, 3101], "bonded_neighbours_Å": {"B112": "C121 1.57, C117 1.57, C113 1.57", "C113": "H115 1.09, H116 1.09, H114 1.10, B112 1.57"}, "loewdin_charges_e": {"B112": 0.45, "C113": -0.63, "mean of all atoms": 0.03}, "homo_lumo_gap_eV": {"r²SCAN+rVV10": 6.68, "HSE06-D3(BJ)": 7.56}}, {"state": "the adsorbed complex", "is": "a minimum off the path, the lowest that was found with the gas whole, which may lie at another site", "energy_eV": -0.64, "lengths_Å": {"B112–C113": 1.62, "B112–Si3": 2.2, "C117–Si3": 3.05}, "stiff_vibrations_per_cm": [1456, 1460, 2967, 3022, 3037], "bonded_neighbours_Å": {"Si3": "B112 2.20, Si14 2.35, Si15 2.35, Si17 2.35", "B112": "C113 1.62, C121 1.62, C117 1.62, Si3 2.20", "C113": "H115 1.10, H114 1.10, H116 1.10, B112 1.62", "C117": "H120 1.10, H119 1.10, H118 1.10, B112 1.62"}, "loewdin_charges_e": {"Si3": 0.13, "B112": 0.06, "C113": -0.59, "C117": -0.59, "mean of all atoms": 0.04}, "gap_eV": {"r²SCAN+rVV10": 0.79, "HSE06-D3(BJ)": 1.12}, "dipole_e_Å": -0.56}, {"state": "the path's start", "is": "a minimum", "energy_eV": -0.6, "lengths_Å": {"B112–Si3": 2.18, "C113–Si110": 3.5, "B112–C113": 1.62}}, {"state": "the saddle", "is": "a saddle", "energy_eV": 0.19, "lengths_Å": {"B112–Si3": 2.14, "C113–Si110": 2.31, "B112–C113": 1.92}, "angles_deg": {"C113–B112–Si3": 105, "B112–C113–Si110": 135}, "imaginary_wavenumber_per_cm": 584, "stiff_vibrations_per_cm": [1310, 1398, 3041, 3208, 3280], "bonded_neighbours_Å": {"Si3": "B112 2.14, Si17 2.35, Si14 2.36, Si15 2.36", "Si110": "C113 2.31, Si6 2.43, Si2 2.44, Si16 2.60, Si4 2.74", "B112": "C121 1.60, C117 1.60, C113 1.92, Si3 2.14", "C113": "H116 1.08, H114 1.08, H115 1.08, B112 1.92, Si110 2.31"}, "loewdin_charges_e": {"Si3": 0.12, "Si110": 0.27, "B112": 0.07, "C113": -0.61, "mean of all atoms": 0.04}, "gap_eV": {"r²SCAN+rVV10": 0.75, "HSE06-D3(BJ)": 1.07}, "dipole_e_Å": -0.09}, {"state": "the path's end", "is": "a minimum", "energy_eV": -1.74, "lengths_Å": {"B112–Si3": 2.05, "C113–Si110": 1.88, "B112–C113": 4.34}, "stiff_vibrations_per_cm": [1438, 1440, 3019, 3106, 3111], "bonded_neighbours_Å": {"Si3": "B112 2.05, Si14 2.34, Si17 2.34, Si15 2.35", "Si110": "C113 1.88, Si2 2.46, Si4 2.46, Si6 2.46, Si16 2.68", "B112": "C117 1.56, C121 1.56, Si3 2.05", "C113": "H116 1.09, H114 1.09, H115 1.09, Si110 1.88"}, "loewdin_charges_e": {"Si3": 0.12, "Si110": 0.44, "B112": 0.2, "C113": -0.74, "mean of all atoms": 0.04}, "gap_eV": {"r²SCAN+rVV10": 0.71, "HSE06-D3(BJ)": 1.02}, "dipole_e_Å": 0.21}]}, "structures": {"about": "Positions in Å of the reacting groups and the atoms that hold them, with the vacuum along +z. The slab is periodic in its plane, so two bonded atoms may be printed a cell apart. The minima and saddles are r²SCAN+rVV10's.", "the path's start": "Si2 8.95 0.10 17.58; Si3 5.55 1.92 18.11; Si4 12.11 1.92 17.56; Si6 8.95 3.75 17.57; Si14 6.61 0.09 17.07; Si15 3.43 1.92 17.07; Si16 9.98 1.92 16.44; Si17 6.60 3.76 17.07; Si110 10.01 1.93 18.85; B112 5.55 1.93 20.29; C113 7.07 2.24 20.74; H114 7.09 2.30 21.83; H115 7.78 1.44 20.47; H116 7.48 3.19 20.37; C117 5.06 0.45 20.74; H118 5.08 0.41 21.83; H119 4.02 0.24 20.45; H120 5.69 -0.37 20.38; C121 4.52 3.09 20.73; H122 3.49 2.95 20.37; H123 4.46 3.08 21.83; H124 4.85 4.09 20.45", "the saddle": "Si2 8.96 0.11 17.55; Si3 5.60 1.93 18.01; Si4 12.02 1.92 17.64; Si6 8.94 3.73 17.53; Si14 6.62 0.06 17.01; Si15 3.42 1.92 17.10; Si16 9.99 1.92 16.43; Si17 6.62 3.79 17.00; Si110 9.65 1.93 19.01; B112 5.89 1.92 20.13; C113 7.79 2.05 20.38; H114 7.99 1.58 21.34; H115 7.71 1.41 19.52; H116 7.88 3.13 20.31; C117 5.49 0.50 20.75; H118 5.68 0.49 21.83; H119 4.41 0.32 20.63; H120 6.01 -0.36 20.32; C121 5.27 3.21 20.83; H122 4.18 3.21 20.75; H123 5.50 3.22 21.91; H124 5.62 4.16 20.42", "the path's end": "Si2 9.00 0.17 17.65; Si3 5.58 1.92 17.85; Si4 11.98 1.92 17.66; Si6 9.00 3.67 17.65; Si14 6.68 0.03 17.02; Si15 3.37 1.92 17.05; Si16 9.98 1.92 16.40; Si17 6.67 3.82 17.02; Si110 9.97 1.92 19.08; B112 5.73 1.93 19.90; C113 9.94 1.93 20.96; H114 10.45 1.04 21.35; H115 8.91 1.92 21.32; H116 10.43 2.82 21.34; C117 5.80 0.57 20.67; H118 6.20 0.66 21.68; H119 4.76 0.23 20.77; H120 6.31 -0.24 20.15; C121 5.70 3.28 20.67; H122 4.64 3.55 20.77; H123 6.11 3.23 21.68; H124 6.15 4.13 20.14"}, "run_times": ["relaxations with the learned potential PET-MAD and D3(BJ) (111 atoms): 31 s on 8 vCPUs (AMD EPYC).", "search for the step's paths with the learned potential PET-MAD and D3(BJ) (124 atoms): 1,519 s on 16 vCPUs (AMD EPYC).", "r²SCAN+rVV10 relaxation in our DFT code, with the learned potential PET-MAD choosing the steps, 4 runs (111 to 124 atoms): 46 to 201 s each on 16 vCPUs (AMD EPYC).", "r²SCAN+rVV10 single point in our DFT code, with a search for lower electronic states, 7 runs (111 to 124 atoms): 126 to 634 s each on 16 vCPUs (AMD EPYC, AMD EPYC 9755, Intel Xeon).", "r²SCAN+rVV10 relaxation of a molecule in our DFT code, with the learned potential PET-MAD choosing the steps (13 atoms): 23 s on 8 vCPUs (AMD EPYC).", "r²SCAN+rVV10 single point of a molecule in our DFT code, with a search for lower electronic states (13 atoms): 23 s on 8 vCPUs (AMD EPYC).", "r²SCAN+rVV10 search for saddles and their ends in our DFT code, with the learned potential PET-MAD choosing the steps (124 atoms): 988 s on 16 vCPUs (AMD EPYC).", "search for the lowest product with the learned potential PET-MAD and D3(BJ) (124 atoms): 482 s on 16 vCPUs (AMD EPYC).", "rev-vdW-DF2 single point in our DFT code, with a search for lower electronic states, 2 runs (111 to 124 atoms): 88 to 194 s each on 16 vCPUs (AMD EPYC, Intel Xeon 6975P-C).", "RPBE single point in our DFT code, with a search for lower electronic states, 2 runs (111 to 124 atoms): 73 to 176 s each on 16 vCPUs (AMD EPYC, AMD EPYC 9755).", "HSE06-D3(BJ) single point in our DFT code, with a search for lower electronic states (124 atoms): 22 s on one H100.", "rev-vdW-DF2 single point of a molecule in our DFT code, with a search for lower electronic states (13 atoms): 14 s on 8 vCPUs (AMD EPYC).", "RPBE single point of a molecule in our DFT code, with a search for lower electronic states (13 atoms): 8 s on 8 vCPUs (AMD EPYC).", "HSE06-D3(BJ) single point of a molecule in our DFT code, with a search for lower electronic states (13 atoms): 18 s on 8 vCPUs (AMD EPYC).", "HSE06-D3(BJ) single point in our DFT code, with a search for lower electronic states (111 atoms): 20 s on one H200.", "rev-vdW-DF2 single points on 3 structures in our DFT code, with a search for lower electronic states (124 atoms): 1,075 s on 16 vCPUs (Intel Xeon).", "RPBE single points on 3 structures in our DFT code, with a search for lower electronic states (124 atoms): 706 s on 16 vCPUs (Intel Xeon).", "HSE06-D3(BJ) single points on 3 structures in our DFT code, with a search for lower electronic states (124 atoms): 62 s on one H100.", "r²SCAN+rVV10 force constants by finite differences in our DFT code, 4 runs (111 to 124 atoms): 598 to 4,520 s each on 16 vCPUs (AMD EPYC, Intel Xeon).", "r²SCAN+rVV10 force constants by finite differences in our DFT code (13 atoms): 209 s on 8 vCPUs (AMD EPYC)."]}